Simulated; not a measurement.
{"formula": "Ti6In2S", "space_group": "P-62m", "property": "electric field gradients and quadrupole couplings", "method": {"name": "r²SCAN", "program": "dft", "known_error": "In our tests on 74 crystals, none a known magnet or with a U, 83 quadrupole couplings lay typically 10% from the measured ones, but small ones can be far off, and in four salts with nearly degenerate d orbitals Fe's Mössbauer splittings were mostly 1.6 to 3 times too large."}, "notes": ["The gradients are for atoms at rest. Vzz is the tensor's principal value of largest size. A coupling is the size of eQVzz/h, for the isotope's tabulated quadrupole moment Q (Stone, IAEA, INDC(NDS)-0833, 2021). A site's number counts its element's sites in the structure's order.", "Spin–orbit coupling is left out, which can move the gradients at and beside In. In our tests it moved some heavy elements' by next to nothing, and Bi's in Bi₂Se₃ by over half.", "The gradients are those of the magnetic state, whose order, uneven filling of the orbitals or slight distortion can give a site a gradient or an asymmetry that the structure's symmetry forbids. Where it makes a site's atoms differ, the largest is given. An NQR line leaves out the hyperfine field of that order, which would split it."], "caution": "Some of these results are doubtful; see the notes after them.", "structure": {"cell": {"a": 7.437, "c": 3.26}, "sites": [["Ti", "3f", 0.2443, 0, 0], ["Ti", "3g", 0.64, 0, 0.5], ["In", "2c", "1/3", "2/3", 0], ["S", "1b", 0, 0, 0.5]], "relaxed_in": "r²SCAN", "starting_structure": "a calculated one from the Alexandria database"}, "values": {"sites": {"Ti1": {"Vzz_1e21_V_per_m2": -2.41, "asymmetry": 0.46, "isotope": "49Ti", "quadrupole_coupling_size_MHz": 14.4, "highest_NQR_line_MHz": 3.02}, "Ti2": {"Vzz_1e21_V_per_m2": -4.35, "asymmetry": 0.28, "isotope": "49Ti", "quadrupole_coupling_size_MHz": 26.0, "highest_NQR_line_MHz": 5.52}, "In": {"Vzz_1e21_V_per_m2": 18.4, "asymmetry": 0.0, "Vzz_axis": "along c", "isotope": "115In", "quadrupole_coupling_size_MHz": 344, "highest_NQR_line_MHz": 57.3}, "S": {"Vzz_1e21_V_per_m2": -3.53, "asymmetry": 0.0, "isotope": "33S", "quadrupole_coupling_size_MHz": 5.92, "highest_NQR_line_MHz": 2.96}}}, "ground_state": {"method": "r²SCAN", "program": "dft", "energy_above_hull_meV_per_atom": 28, "magnetic_order": "antiferromagnetic"}, "notes_on_the_results": {"notes": ["By Löwdin's projections, In's p orbital along the axis of Vzz holds 0.76 electrons, and the two across it 1.02 each on average. These counts move charge from anions to cations, so they compare only between sites with like neighbours, and to about 0.03 electron. In our tests such counts followed large changes of a gradient, but not always those of about 10%.", "At Ti1, Ti2 and S, a coarser mesh of k-points may change the gradient by up to a quarter, or by 0.04 × 10²¹ V/m² where it is small.", "The remaining notes are on the crystal's structure and ground state.", "DFT often gives a metal weak moments that the real one lacks, so this one's may not be real."]}, "run_times": {"this_property": ["r²SCAN single point with electric field gradients, 2 runs (18 atoms, spin-polarised): 49 s (392 k-points) and 66 s (810 k-points) on 16 vCPUs (AMD EPYC).", "r²SCAN single point (18 atoms, 392 k-points, spin-polarised): 51 s on 16 vCPUs (AMD EPYC).", "Together these used 44 vCPU-minutes."]}}